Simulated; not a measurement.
{"formula": "CsMnF4·2H2O", "space_group": "C2/c", "property": "magnetic ordering temperature, exchange couplings and magnons", "method": {"name": "r²SCAN+U (U = 1.7 eV on Mn) fit to collinear orders' energies, with a classical Monte Carlo", "program": "The DFT code and UppASD 6.0.2", "known_error": "On oxides and fluorides with a U it was mostly too low, and came within a quarter of the measured ordering temperature for 7 of 9 in our first test but only 1 of 11 in a second, where it gave 0.1 to 2 times the measured one, and it was far too high for a ferromagnetic iodide."}, "notes": ["These values belong to the calculated collinear order, which may well not be the real one, and another order would have others.", "The couplings are from the energies of collinear orders, with the relaxed crystal held. 16 runs were made, in cells of up to 48 atoms. The k-meshes have 16 to 36 points.", "The model leaves out anisotropy, which can hold a collinear order against a small gain.", "The Curie–Weiss temperature is much rougher than an ordering temperature, and can have the wrong sign where couplings compete.", "A coupling's neighbours are the number of such pairs that an atom of its first site has, on average.", "With the same couplings, quantum spins S would have mean-field and Curie–Weiss temperatures (S + 1)/S times as large as these classical ones.", "With a U the couplings and magnons may still be too strong. Classical spins order too low, which can hide that in the temperature.", "The remaining notes are on the crystal's structure and ground state.", "A measured crystal that otherwise matches it is reported with a distortion to a lower symmetry, which the calculated one lacks.", "In our tests on five chlorides and bromides, the gap in r²SCAN with a U was up to 1.5 eV too narrow. We have tested no fluoride, whose gap may be several eV too narrow.", "r²SCAN+U can choose the wrong magnetic order, or give one to a crystal that really has none."], "caution": "The crystal's structure or ground state is in some doubt; see the notes after the results.", "structure": {"cell": {"a": 11.971, "b": 6.576, "c": 9.31, "beta": 122.56}, "sites": [["Cs", "4e", 0, 0.2205, 0.25], ["Mn", "4c", 0.25, 0.25, 0], ["O", "8f", 0.1269, 0.3563, 0.7311], ["H", "8f", 0.0465, 0.2831, 0.6474], ["H", "8f", 0.1698, 0.405, 0.6728], ["F", "8f", 0.0968, 0.1675, 0.9885], ["F", "8f", 0.2326, 0.4899, 0.5644]], "relaxed_in": "r²SCAN+U (U = 1.7 eV on Mn)", "starting_structure": "a measured one from the Crystallography Open Database"}, "values": {"curie_temperature_K": null, "mean_field_temperature_K": null, "curie_weiss_temperature_K": 0.15, "model_keeps_the_order": false, "magnon_bandwidth_meV": null, "mean_spins_with_what_they_induce_μB": {"Mn": 4.0}, "chief_couplings": [{"pair": "Mn–Mn", "distance_Å": 5.24, "neighbours": 2, "J_meV": -0.01}, {"pair": "Mn–Mn", "distance_Å": 5.7, "neighbours": 4, "J_meV": 0.01}, {"pair": "Mn–Mn", "distance_Å": 6.58, "neighbours": 2, "J_meV": 0.0}, {"pair": "Mn–Mn", "distance_Å": 6.83, "neighbours": 4, "J_meV": 0.01}, {"pair": "Mn–Mn", "distance_Å": 8.56, "neighbours": 2, "J_meV": -0.01}]}, "measured": ["Measured on CsMnF4(H2O)2 (phase not stated): Curie-Weiss temperature -2.3 K (Curie-Weiss fit from 8 K to room temperature)."], "ground_state": {"method": "r²SCAN+U", "program": "dft", "energy_above_hull_meV_per_atom": 0, "magnetic_order": "ferromagnetic", "kind_of_order_is_decided_in_this_method": false}, "notes_on_the_results": {"notes": ["They are fitted to E = −Σ J e·e over pairs of unit vectors, so a positive J favours parallel spins. There are 7 couplings, out to 8.6 Å, which take in those of longer bonds. Of the couplings, 1 is too small to tell from none, and taken as none. The fit misses the energies by 0.00 meV per spin, where those energies span 0.07 meV per spin.", "All of one atom's couplings add up to: Mn +0.04 meV.", "Cooled in UppASD, the model ends in a spiral with a period of about 16 Å, 0.02 meV per spin below this order. That gain is 50.7% of the cooled state's energy. In that state the Mn–Mn pairs at 5.24 Å that are parallel in this order have a mean cosine of −0.32, and the Mn–Mn pairs at 8.56 Å that are parallel in this order have a mean cosine of −0.97.", "In a classical Monte Carlo (UppASD) the cooled state orders at 0.19 K, against 0.30 K in mean field. Since that state isn't the collinear order that was calculated, neither of its temperatures is given as a value.", "The remaining notes are on the crystal's structure and ground state.", "The crystal's relaxation began in space group C2 with 24 atoms in the primitive cell, and ended within 0.03 Å of the higher symmetry of space group C2/c.", "The magnetic order is undecided, since the lowest states are too close to rank with confidence.", "The gap depends on the order: in r²SCAN+U and on the same k-points, another state, with opposed spins and no net moment, has a gap that is 0.08 eV wider."]}, "run_times": {"this_property": ["r²SCAN+U single point, 16 runs (spin-polarised): from 8 s (24 atoms, 36 k-points) to 24 s (48 atoms, 16 k-points) on 16 vCPUs (AMD EPYC), summing to 4.6 min.", "UppASD, classical Heisenberg Monte Carlo temperature scan with the model's ground state (2 spins and 14 couplings per cell, supercells of some thousands of spins): 23 s on 16 vCPUs (AMD EPYC).", "Together these used 80 vCPU-minutes."]}}